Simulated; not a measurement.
{"material": "amorphous Sb₃₀Ga₂₃Te₄₇", "nominal_atomic_percent": {"Ga": 23.0, "Sb": 30.0, "Te": 47.0}, "how_its_cells_were_made": "A learned potential (a NEP) cooled 6 melts of about 100 atoms (starting temperature 1200 K) at 0.7 K/ps, under 0.3 GPa, and another, PET-MAD, annealed them. VASP, in r²SCAN+rVV10 without spin, then relaxed each glass's atoms and volume at 0 K. The melts were cooled under a load, which was chosen to bring six trial glasses near their measured densities. So fast a quench leaves more disorder than a real glass has, and the composition may really crystallise or unmix.", "cell": "Number 4 of 6. One cell's values scatter about the glass's.", "atoms_in_the_cell": {"Ga": 23, "Sb": 31, "Te": 48}, "structure": {"method": "A learned potential's quench, last relaxed in r²SCAN+rVV10 by our DFT code.", "cubic_cell_side_angstrom": 14.913, "positions_angstrom": {"Ga": [[2.11, 14.69, 6.82], [14.14, 6.76, 8.04], [5.94, 12.23, 0.56], [1.63, 7.21, 11.33], [8.2, 2.93, 8.23], [4.9, 7.56, 11.0], [6.46, 0.81, 1.31], [11.77, 0.98, 1.66], [4.85, 7.37, 5.11], [13.3, 13.38, 11.31], [0.54, 13.24, 3.76], [1.99, 9.81, 2.93], [10.5, 7.75, 0.53], [13.68, 5.25, 11.07], [11.31, 0.58, 8.47], [4.51, 4.39, 11.95], [2.19, 14.43, 10.53], [4.88, 12.64, 11.94], [12.15, 4.09, 7.16], [11.87, 14.51, 4.64], [13.39, 9.59, 10.55], [7.77, 5.9, 13.19], [11.65, 4.21, 14.5]], "Sb": [[4.14, 1.52, 4.01], [4.22, 3.43, 6.22], [7.18, 13.84, 8.98], [9.2, 12.68, 10.72], [13.75, 0.26, 14.89], [11.14, 8.7, 6.54], [9.47, 9.92, 8.58], [4.74, 14.35, 5.86], [6.99, 13.45, 4.23], [10.84, 8.95, 10.9], [8.4, 4.59, 2.26], [2.33, 10.26, 7.74], [10.22, 10.92, 13.04], [1.57, 4.95, 4.98], [4.07, 1.42, 10.0], [10.13, 10.5, 4.53], [7.02, 3.55, 12.26], [5.99, 1.45, 7.57], [8.01, 8.82, 3.4], [8.97, 6.81, 5.96], [7.46, 7.83, 8.23], [11.65, 13.49, 13.37], [12.49, 11.19, 2.81], [8.49, 12.6, 6.63], [0.02, 7.73, 1.14], [6.72, 6.33, 0.67], [0.56, 4.17, 14.55], [7.56, 4.97, 9.75], [2.13, 5.84, 2.23], [9.28, 0.08, 12.52], [3.63, 0.92, 14.0]], "Te": [[9.7, 4.0, 6.15], [13.33, 4.75, 1.51], [1.18, 12.86, 8.52], [2.58, 7.12, 6.41], [10.48, 6.44, 2.81], [2.38, 2.86, 12.06], [11.64, 12.96, 9.2], [7.24, 1.45, 3.77], [4.79, 5.4, 9.37], [9.87, 2.48, 0.38], [8.13, 8.84, 0.52], [2.97, 9.37, 10.53], [2.12, 2.16, 7.9], [14.41, 9.39, 8.0], [13.29, 3.17, 12.67], [2.56, 11.72, 4.57], [12.62, 1.95, 3.9], [1.15, 0.73, 4.58], [14.89, 12.89, 1.19], [3.52, 6.63, 13.13], [0.99, 5.34, 9.51], [5.51, 3.07, 0.42], [12.18, 9.7, 0.08], [2.45, 13.3, 12.86], [5.24, 11.89, 9.4], [10.47, 6.21, 13.28], [5.95, 10.82, 2.88], [13.35, 1.9, 7.6], [11.85, 5.85, 9.23], [14.52, 8.87, 3.72], [5.66, 10.71, 13.46], [4.3, 14.08, 1.54], [10.6, 13.59, 2.54], [14.79, 11.3, 11.82], [9.85, 0.18, 6.3], [1.22, 1.82, 0.95], [6.04, 9.44, 6.24], [13.44, 12.54, 5.42], [3.97, 8.02, 2.66], [5.92, 0.14, 12.09], [13.62, 5.78, 5.64], [7.31, 8.11, 11.7], [6.3, 5.22, 4.78], [14.7, 0.53, 10.62], [1.69, 9.89, 0.34], [14.16, 7.52, 12.35], [9.94, 2.05, 10.13], [8.02, 13.86, 0.18]]}}, "density": {"method": "The volume that VASP's r²SCAN+rVV10 gave after the learned potential's quench.", "known_error": "It was about 4% under the measured density in 32 chalcogenide glasses and films.", "g_per_cm3": 5.76}, "thermal_conductivity": {"method": "Calculated by the harmonic theory of Allen and Feldman, in r²SCAN+rVV10 without spin, by our plane-wave PAW DFT code. That relaxed the cell's atoms again at its volume, to 0.003 eV/Å, and found its force constants by perturbation theory, at 420 eV and Γ. They were interpolated to 4×4×4 wavevectors. The long-ranged forces of the Born charges are left out in this cell, where the filled and empty levels at that k-point, which may be a defect's, lie within 0.5 eV, and the levels there are smeared by 0.05 eV. A mode's diffusivity sums its couplings to the others by the heat flux, and we gave that sum's delta function a Gaussian's standard deviation of 0.31 meV, which is four spacings of the lower half of the modes. The modes have Bose–Einstein statistics, and the structure is frozen at every temperature. Anharmonicity, the long free paths of sound waves, any electrons' heat and a film's interfaces are left out.", "known_error": "It usually reads low, and it failed its check on changes. For about 35 chalcogenide glasses and films at room temperature, it gave a median of about 0.75 of the measured value, and 0.6 to 1.15 for eight in ten. Most bulk selenides read about 0.7, as did Ge₂Sb₂Te₅, the best-measured film, while one laboratory's films and two Te-rich glasses mostly read high. It followed the changes among bulk Ge–Ga–Se glasses, but among like tellurides it did worse than assuming none. Other temperatures are unchecked, and many such glasses soften or crystallise below 600 K.", "at_300_k_w_per_m_k": 0.154, "along_x_y_and_z_at_300_k_w_per_m_k": [0.155, 0.154, 0.154], "by_temperature_w_per_m_k": {"100 K": 0.145, "150 K": 0.15, "200 K": 0.153, "250 K": 0.154, "300 K": 0.154, "400 K": 0.155, "500 K": 0.155, "600 K": 0.155}}, "run_times": ["r²SCAN+rVV10 relaxation, perturbation theory and Allen–Feldman sums in our DFT code (102 atoms): 4,680 s on 16 vCPUs (AMD EPYC)."]}